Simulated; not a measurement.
{"formula": "MnRh2S4", "space_group": "Fd-3m", "property": "phonon spectrum", "method": {"name": "harmonic phonons by finite displacements in r²SCAN", "program": "The DFT code for the forces and phonopy 4.13 for the interpolation, with our own scripts for the force constants and sums", "known_error": "In our tests of r²SCAN on magnetic insulators, mostly with a U, the highest optical frequency at Γ, without any longitudinal shift, was typically 1% from the measured one and at worst 35% (17 crystals), and the entropy, which lacks the spins' part, up to 22% too low (4)."}, "notes": ["The force constants are from frozen waves at 3 distinct wavevectors, on a superlattice that is at least 14 Å across.", "The LO–TO splitting is from Born charges and ε∞ found by perturbation theory with PBEsol+U, on the crystal as relaxed in PBEsol+U, with a U of 3.9 eV on Mn, so the longitudinal modes and the highest frequency are less sure than the rest.", "The sums over the modes are given whether or not the crystal survives to each temperature, and leave out anharmonicity, thermal expansion and the spins' part.", "An instability between the calculated wavevectors could be missed, as could a weak one to a uniform strain.", "The Debye temperature is that of a Debye spectrum with the same mean frequency, and can lie far from the usual one, which rests on the sound waves.", "The dispersion's lines are in the reciprocal axes of the conventional cell, and run from Γ up to the wave that doubles the primitive cell. A point with * is interpolated, which is least sure for the lowest branches, and can make a real mode imaginary. At ζ = 0 the longitudinal modes have their shift for that direction.", "The remaining notes are on the crystal's structure and ground state.", "r²SCAN can choose the wrong magnetic order, or give one to a crystal that really has none."], "caution": "The crystal's structure or ground state is in some doubt; see the notes after the results.", "values": {"has_imaginary_modes": false, "highest_frequency_cm-1": 383, "optical_frequencies_at_gamma_cm-1": [129, 129, 129, 142, 142, 142, 148, 148, 148, 211, 211, 220, 220, 220, 265, 272, 272, 272, 286, 286, 303, 303, 303, 305, 305, 323, 323, 323, 334, 334, 334, 336, 336, 336, 337, 358, 358, 358, 375], "frequencies_at_zone_boundary_cm-1": {"L": [68, 68, 102, 102, 118, 131, 144, 144, 155, 156, 171, 171, 177, 179, 179, 215, 215, 244, 281, 281, 286, 286, 287, 290, 291, 291, 312, 312, 323, 323, 325, 325, 330, 330, 335, 336, 342, 342, 356, 356, 370, 383], "X": [93, 93, 96, 96, 141, 141, 141, 141, 165, 165, 167, 167, 168, 168, 186, 186, 224, 224, 283, 283, 287, 287, 290, 290, 297, 297, 300, 300, 323, 323, 326, 326, 326, 326, 336, 336, 340, 340, 353, 353, 378, 378]}, "dispersion_cm-1": {"(ζ, 0, 0)": {"ζ = 0": [0, 0, 0, 129, 129, 129, 142, 142, 142, 148, 148, 150, 211, 211, 220, 220, 221, 265, 272, 272, 272, 286, 286, 303, 303, 303, 305, 305, 323, 323, 323, 334, 334, 335, 336, 336, 337, 340, 358, 358, 358, 375], "ζ = 1/2*": [50, 50, 86, 119, 119, 139, 140, 146, 146, 151, 151, 155, 197, 203, 205, 205, 217, 249, 277, 277, 281, 285, 287, 297, 299, 302, 302, 303, 321, 325, 325, 332, 332, 332, 332, 337, 337, 340, 356, 356, 369, 379], "ζ = 1": [93, 93, 96, 96, 141, 141, 141, 141, 165, 165, 167, 167, 168, 168, 186, 186, 224, 224, 283, 283, 287, 287, 290, 290, 297, 297, 300, 300, 323, 323, 326, 326, 326, 326, 336, 336, 340, 340, 353, 353, 378, 378]}, "(ζ, ζ, 0)": {"ζ = 0": [0, 0, 0, 129, 129, 129, 142, 142, 142, 148, 148, 150, 211, 211, 220, 220, 221, 265, 272, 272, 272, 286, 286, 303, 303, 303, 305, 305, 323, 323, 323, 334, 334, 335, 336, 336, 337, 340, 358, 358, 358, 375], "ζ = 1/2*": [65, 72, 104, 108, 127, 131, 137, 147, 149, 150, 152, 172, 178, 200, 201, 204, 205, 240, 281, 281, 282, 285, 287, 291, 294, 295, 308, 309, 320, 326, 328, 328, 329, 331, 332, 339, 339, 340, 351, 356, 373, 381], "ζ = 1": [93, 93, 96, 96, 141, 141, 141, 141, 165, 165, 167, 167, 168, 168, 186, 186, 224, 224, 283, 283, 287, 287, 290, 290, 297, 297, 300, 300, 323, 323, 326, 326, 326, 326, 336, 336, 340, 340, 353, 353, 378, 378]}, "(ζ, ζ, ζ)": {"ζ = 0": [0, 0, 0, 129, 129, 129, 142, 142, 142, 148, 148, 150, 211, 211, 220, 220, 221, 265, 272, 272, 272, 286, 286, 303, 303, 303, 305, 305, 323, 323, 323, 334, 334, 335, 336, 336, 337, 340, 358, 358, 358, 375], "ζ = 1/4*": [39, 39, 80, 121, 121, 124, 146, 146, 146, 151, 151, 154, 201, 201, 207, 216, 216, 254, 276, 276, 277, 286, 286, 298, 298, 299, 308, 308, 323, 325, 325, 329, 333, 333, 334, 338, 338, 339, 357, 357, 366, 379], "ζ = 1/2": [68, 68, 102, 102, 118, 131, 144, 144, 155, 156, 171, 171, 177, 179, 179, 215, 215, 244, 281, 281, 286, 286, 287, 290, 291, 291, 312, 312, 323, 323, 325, 325, 330, 330, 335, 336, 342, 342, 356, 356, 370, 383]}}, "density_of_states": {"bin_width_cm-1": 20, "percent_of_modes": [0, 0, 1, 2, 2, 4, 5, 10, 5, 5, 5, 1, 1, 2, 17, 6, 20, 7, 3, 2]}, "mean_frequency_cm-1": 248, "mean_frequency_by_element_cm-1": {"Mn": 172, "Rh": 197, "S": 293}, "debye_temperature_of_the_mean_frequency_K": 476, "widest_gap_cm-1": 7, "branch_groups": [{"branches": 18, "range_cm-1": [0, 265], "kinetic_energy_percent": {"Rh": 50, "Mn": 30, "S": 20}}, {"branches": 10, "range_cm-1": [272, 312], "kinetic_energy_percent": {"S": 84, "Rh": 15}}, {"branches": 10, "range_cm-1": [319, 342], "kinetic_energy_percent": {"S": 83, "Rh": 13}}, {"branches": 4, "range_cm-1": [348, 383], "kinetic_energy_percent": {"S": 93}}], "zero_point_energy_meV_per_atom": 46.2, "vibrational_free_energy_meV_per_atom": {"50 K": 46, "100 K": 44, "200 K": 33, "298 K": 12, "600 K": -92, "1000 K": -288}, "vibrational_entropy_J_per_K_mol_atoms": {"50 K": 1.4, "100 K": 5.8, "200 K": 16.1, "298 K": 24.3, "600 K": 40.6, "1000 K": 53.1}, "isochoric_heat_capacity_J_per_K_mol_atoms": {"50 K": 3.3, "100 K": 10.4, "200 K": 18.9, "298 K": 21.9, "600 K": 24.1, "1000 K": 24.6}, "isochoric_specific_heat_at_298_K_J_per_g_K": 0.394, "mean_on_site_force_constant_N_per_m": {"Mn": 110, "Rh": 274, "S": 172}, "rms_displacement_along_one_axis_at_298_K_Å": {"Mn": 0.086, "Rh": 0.066, "S": 0.076}, "rms_displacement_along_one_axis_at_0_K_Å": {"Mn": 0.045, "Rh": 0.032, "S": 0.046}}, "structure": {"origin_choice": 2, "cell": {"a": 10.012}, "sites": [["Mn", "8a", 0.125, 0.125, 0.125], ["Rh", "16d", 0.5, 0.5, 0.5], ["S", "32e", 0.2631, 0.2631, 0.2631]], "relaxed_in": "r²SCAN", "starting_structure": "a calculated one from the Alexandria database"}, "ground_state": {"method": "r²SCAN", "program": "dft", "energy_above_hull_meV_per_atom": 0, "magnetic_order": "antiferromagnetic"}, "notes_on_the_results": {"notes": ["The optical frequencies at Γ are without the shift of the longitudinal modes, which takes none above the highest.", "The zone's boundary is listed only where a wave doubles the cell. The softest mode there has 55% of its kinetic energy on Rh, 34% on S and 11% on Mn, and moves the atoms mostly across the wavevector.", "The forces are those of its calculated antiferromagnetic order at 0 K.", "The remaining notes are on the crystal's structure and ground state.", "Without a U, the gap in r²SCAN of a compound with moments on an open d shell can be several times too narrow."]}, "run_times": {"this_property": ["r²SCAN single point (14 atoms, 6×6×6 k-mesh, spin-polarised): 33 s on 4 vCPUs (AMD EPYC).", "r²SCAN single point, 14 runs (spin-polarised): from 41 s (14 atoms, 6×6×6 k-mesh) to 1.9 min (28 atoms, 108 k-points) on 16 vCPUs (AMD EPYC), summing to 18 min.", "PBEsol+U single point, 2 runs (14 atoms, spin-polarised): 12 s (4×4×4 k-mesh) and 14 s (6×6×6 k-mesh) on 4 vCPUs (AMD EPYC).", "PBEsol+U relaxation (14 atoms, 4×4×4 k-mesh, spin-polarised, 5 steps): 17 s on 4 vCPUs (AMD EPYC).", "PBEsol+U single point with band energies, 2 runs (14 atoms, 6×6×6 k-mesh, spin-polarised): 17 s (bands at 6 k-points) and 31 s (bands at 30 k-points) on 4 vCPUs (AMD EPYC).", "PBEsol+U DFPT permittivity and Born charges with their ground state (14 atoms, 6×6×6 k-mesh, further k-points of its own for the field's response, spin-polarised): 44 s on 16 vCPUs (AMD EPYC).", "phonopy, phonon spectrum and thermal properties from given force constants (14 atoms): 5 s on 4 vCPUs (AMD EPYC).", "phonopy, phonon density of states from given force constants (14 atoms): 4 s on 4 vCPUs (AMD EPYC).", "phonopy, phonon dispersion from given force constants (14 atoms): 2 s on 4 vCPUs (AMD EPYC).", "Together these used 5.1 vCPU-hours."]}}